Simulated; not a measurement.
{"formula": "RbLaSe2", "space_group": "R-3m", "property": "relaxed structure and formation energy", "method": {"name": "r²SCAN+rVV10", "program": "dft", "known_error": "On compounds with a large volume per atom in our tests, it missed measured formation enthalpies by 0.06 eV per atom and volumes by 1.7% on average. Its competing phases and elements may have used one too. Put on one zero, their energies agreed within 0.13 meV per atom in nine of ten, but about one magnetic run in fifty ended in another state."}, "notes": ["A learned potential took the relaxation's first steps, and DFT finished it. No distortion of lower symmetry was looked for, except any that an order of spins or orbitals brings, so the crystal may be unstable against one.", "The hull is built from a list of measured and predicted phases of these elements, in the same method. Most of those were relaxed by a learned potential and then loosely by DFT, which in a few left the potential's cell as it was.", "The formation energy is relative to bcc Rb, double hcp La and trigonal Se.", "Our list of phases has no other structure of this formula, so none was compared.", "The gap in r²SCAN+rVV10 is typically 20 to 30% too narrow, by our tests."], "structure": {"cell": {"a": 4.44, "c": 23.639}, "sites": [["Rb", "3a", 0, 0, 0], ["La", "3b", 0, 0, 0.5], ["Se", "6c", 0, 0, 0.235]], "relaxed_in": "r²SCAN+rVV10", "before_relaxation": {"source": "a measured one from the Crystallography Open Database", "space_group": "R-3m", "cell": {"a": 4.431, "c": 23.71}, "sites": [["Rb", "3a", 0, 0, 0], ["La", "3b", 0, 0, 0.5], ["Se", "6c", 0, 0, 0.2351]]}}, "values": {"formation_energy_eV_per_atom": -2.087, "energy_above_hull_meV_per_atom": 0, "cohesive_energy_eV_per_atom": 4.7, "band_gap_eV": 2.58, "gap_is_direct": false, "least_direct_gap_eV": 2.89, "density_g_per_cm3": 4.72, "volume_Å3_per_atom": 33.64, "magnetic_order": "none", "dimensions_of_bonding": 3, "is_polar": false, "nearest_neighbours_Å": {"La–Se": 3.03, "Rb–Se": 3.46}, "neighbours": {"Rb": "6 Se at 3.46 Å [RbSe₆ octahedron, angles 80 to 100°]", "La": "6 Se at 3.03 Å [LaSe₆ octahedron, angles 86 to 94°]", "Se": "3 La at 3.03 Å and 3 Rb at 3.46 Å"}, "lowest_mixture_of_other_formulas": [{"formula": "La2Se3", "space_group": "Pnma", "share_of_atoms": 0.625, "formation_energy_eV_per_atom": -2.356, "structure_is_by_analogy": true}, {"formula": "Rb2Se", "space_group": "Pnma", "share_of_atoms": 0.375, "formation_energy_eV_per_atom": -1.264, "structure_is_by_analogy": true}], "energy_above_that_mixture_meV_per_atom": -141}, "measured": ["Measured at 153 K: a = 4.431 Å and c = 23.710 Å (Deng et al., Inorganic Chemistry, 2002; COD 4318769). The relaxed volume is 0.1% larger. In the measured cell, the relaxed fractional coordinates put every atom within 0.01 Å of its measured place.", "Measured: volume 33.60 Å³/atom (153 K, diffraction)."], "notes_on_the_results": {"notes": ["Through its 6 Se, La shares edges with 6 La. That count leaves out Rb.", "The Rb₂Se in the mixture lies 3 meV per atom below a measured form, which is in space group Fm-3m (COD 1535077).", "The relaxed crystal is itself among the listed phases, one from the Materials Project, and the Materials Project or the COD lists a sample in its space group.", "No moments survive from a start with parallel spins.", "The band gap is indirect, from Γ to the zone-boundary point k = (0, 0.5, 1). The least direct gap lies at the zone-boundary point k = (0, 0.5, 1). Here k is in the reciprocal axes of the conventional cell."]}, "run_times": {"relaxation_and_ground_state": ["r²SCAN+rVV10 single point, 2 runs (4 atoms): 8 s (64 k-points, spin-polarised) and 9 s (338 k-points) on 4 vCPUs (AMD EPYC).", "r²SCAN+rVV10 relaxation (4 atoms, 64 k-points, 5 steps): 9 s on 4 vCPUs (AMD EPYC).", "r²SCAN+rVV10 single point with band energies, 2 runs (4 atoms, 75 k-points): 5 s (bands at 8 k-points) and 8 s (bands at 51 k-points) on 4 vCPUs (AMD EPYC).", "Together these used 2.6 vCPU-minutes."]}}